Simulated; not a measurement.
{"formula": "TiAl", "space_group": "P4/mmm", "property": "relaxed structure and ground state", "method": {"name": "BLYP", "program": "dft", "in_general": "The crystal is relaxed with density functional theory in a plane-wave PAW code, using BLYP, a GGA functional, with spin. DFT starts from a learned potential's guess (PET-MAD or PET-OMat) where that lies near the starting structure, and from the starting structure too where the guess goes far. A few collinear magnetic orders are tried wherever a moment survives, and the relaxation keeps the starting symmetry unless such an order lowers it. All this is at 0 K, for perfectly ordered crystals, without zero-point energy, spin–orbit coupling, a Hubbard U or long-range dispersion forces."}, "values": {"volume_Å3_per_atom": 16.68, "density_g_per_cm3": 3.72, "formation_energy_eV_per_atom": -0.403, "band_gap_eV": 0.0, "magnetic_order": "none"}, "structure": {"cell": {"a": 2.845, "c": 4.123}, "sites": [["Ti", "1a", 0, 0, 0], ["Al", "1d", 0.5, 0.5, 0.5]], "relaxed_in": "BLYP", "starting_structure": "a calculated one from the Materials Project", "before_relaxation": {"space_group": "P4/mmm", "cell": {"a": 2.811, "c": 4.066}, "sites": [["Ti", "1a", 0, 0, 0], ["Al", "1d", 0.5, 0.5, 0.5]]}}, "notes_on_the_results": {"notes": ["Relaxed TiAl: space group P4/mmm, 2 atoms in the primitive cell, 16.68 Å³ per atom, 3.72 g/cm³", "Neighbours: Ti has 4 Ti at 2.84 Å and 8 Al at 2.88 Å [cuboctahedron]. Al has 4 Al at 2.84 Å and 8 Ti at 2.88 Å [cuboctahedron].", "Formation energy: −0.403 eV per atom, from hcp Ti (space group P6_3/mmc) and fcc Al (space group Fm-3m).", "Magnetism: no moments. No lower state came from starting with parallel or opposed spins. The first, coarse run had moments, which died in the relaxation.", "Band gap (BLYP): none, so it is a metal. The density of states at the Fermi level, averaged over about 0.1 eV, is 0.90 per eV per atom."]}, "run_times": {"this_calculation": ["BLYP single point, 10 runs: from 2 s (2 atoms, 256 k-points, spin-polarised) to 21 s (4 atoms, 864 k-points, spin-polarised, light settings) on 4 vCPUs, summing to 85 s.", "BLYP relaxation, 3 runs (2 atoms): from 28 s (6,358 k-points, 3 steps) to 57 s (2,700 k-points, spin-polarised, 5 steps) on 4 vCPUs (Intel Xeon), summing to 2.0 min.", "BLYP single point with band energies (2 atoms, 1,280 k-points, bands at 499 k-points): 3 s on 4 vCPUs (Intel Xeon).", "Together these used 14 vCPU-minutes."]}}